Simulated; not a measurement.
{"guest": "Ag", "face": "ScSi(010)", "about": "Ag in place of Sc, from the face inwards. That bears on whether it gathers at the face of a growing film of ScSi, or is buried in it. The face was cut from the crystal with a = 3.98, b = 9.87, c = 3.66 Å, with Sc outermost.", "method": "Plane-wave PAW DFT in VASP 6.6.1, with its usual datasets at 450 eV. rev-vdW-DF2 made the structures, from the proposals of the learned potential PET-MAD. RPBE, BEEF-vdW and r²SCAN+rVV10 are single points on those, with all lengths scaled to each one's own lattice. The face is an ideal one, in a small cell with no other defect, and energies are electronic unless they say otherwise. The slab is Sc24Si24, 12.5 Å thick with its lowest 16 atoms held, in a cell of 0.58 nm² by 26.1 Å. Its k-mesh is 3×3 for structures and 4×4 shifted for energies, which are extrapolated from a Gaussian smearing of 0.2 eV, and have a dipole correction. The slab's runs have no spin, and each state was tested for a magnet from one start in rev-vdW-DF2. Against rev-vdW-DF2's, lengths are +1.2% in RPBE, +0.1% in BEEF-vdW, +0.2% in r²SCAN+rVV10. The guest is counted from solid Ag, and the atom that it replaces from solid Sc, which needn't be in equilibrium with this compound.", "search": "One Sc atom was replaced in each of 3 of its planes. At each site, PET-MAD relaxed 32 starts up to 1.5 Å off the site, and DFT the lowest one or two that stayed within 2.4 Å of it and left the other atoms on theirs. Any structure in which whole planes of the film had slid was set aside, even if lower, since these values are for the unfaulted film. The guest may be lower between the atoms, on top of the face, or where a neighbour has filled the site, none of which is sought here, and nor is any barrier.", "known_errors": ["Our check against measurements, mostly quoted ones, had only lone atoms in pure metals, with no halogen and only two on a lattice site. It added the interstitials' zero-point energies. For the deepest H's energy against the enthalpy of solution in the bulk, in 14 cases (H), rev-vdW-DF2 was off by a mean 0.11 eV (24% of their mean size), and by 21% in the changes between them, which met our mark. The first figure is 42% in RPBE, 52% in BEEF-vdW and 23% in r²SCAN+rVV10. For the face's state against the deepest, beside the enthalpy of segregation, in 15 cases (C, S, Si and H), rev-vdW-DF2 was off by a mean 0.29 eV (23% of their mean size), and by 56% in the changes between them, which missed our mark. The first figure is 25% in RPBE, 25% in BEEF-vdW and 30% in r²SCAN+rVV10. Those on a lattice site were off by 0.70 eV (50%) and 0.75 eV (79%), against measurements that we had marked beforehand as weak.", "In random samples, the differences between a case's states and tops moved by a mean 0.01 eV (1% of their mean size) and at most 0.10 eV, in 174 cases, with two more k-points each way in rev-vdW-DF2. Lone atoms' formation energies then moved by a mean 0.01 eV (1% of their mean size) and at most 0.14 eV, in 171 cases. The Bader charges' grid wasn't tested.", "Our DFT code, a second code with its own datasets, differed on the energies between states and tops by a mean 0.02 eV (1% of their mean size) and at most 0.14 eV, in 122 cases, and in r²SCAN+rVV10 by a mean 0.02 eV (1% of their mean size) and at most 0.15 eV, in 122 cases. It didn't repeat the formation energies.", "On lattice sites, a larger slab moved those differences in rev-vdW-DF2 by a mean 0.11 eV (13% of their mean size) and at most 0.53 eV, in 18 cases, and the formation energies by a mean 0.09 eV (5% of their mean size) and at most 0.59 eV, in 20 cases.", "Between the atoms, a larger slab moved those differences in rev-vdW-DF2 by a mean 0.08 eV (4% of their mean size) and at most 0.37 eV, in 9 cases, and the formation energies by a mean 0.05 eV (4% of their mean size) and at most 0.20 eV, in 9 cases.", "With three times the starts, on the same potential, 1 of 119 states and 1 of 15 tops were new or over 0.05 eV lower."], "sites": [{"site_under_the_outermost_atoms_Å": 0.0, "the_guest_lies": "in the site", "formation_energy_eV": {"rev-vdW-DF2": 1.91, "RPBE": 1.74, "BEEF-vdW": 1.89, "r²SCAN+rVV10": 2.13, "range": "0.39 eV, 20% of their mean size", "signs": "agree"}, "energy_over_that_at_4.8_Å_eV": {"rev-vdW-DF2": -0.61, "RPBE": -0.66, "BEEF-vdW": -0.63, "r²SCAN+rVV10": -0.63, "range": "0.05 eV, 8% of their mean size", "signs": "agree"}, "in_rev-vdW-DF2": {"move_off_the_site_Å": 0.14, "height_over_the_clean_face's_outermost_atoms_Å": -0.14, "nearest_neighbours_Å": {"Si": [2.73, 2.73, 2.73, 2.73, 2.8, 2.8], "Sc": [3.09, 3.1]}, "bader_charge_e": -0.19, "largest_move_of_a_film_atom_Å": 0.04, "it_and_its_neighbours_Å": "Ag 0.00 0.00 -0.14; Si -2.00 -1.84 -0.41; Si 2.00 -1.84 -0.41; Si -2.00 1.85 -0.41; Si 2.00 1.85 -0.41; Si -2.01 0.01 -2.09; Si 2.01 0.01 -2.09; Sc 0.00 -1.83 -2.63; Sc 0.00 1.84 -2.63"}}, {"site_under_the_outermost_atoms_Å": 2.6, "the_guest_lies": "in the site", "formation_energy_eV": {"rev-vdW-DF2": 2.52, "RPBE": 2.38, "BEEF-vdW": 2.53, "r²SCAN+rVV10": 2.75, "range": "0.37 eV, 15% of their mean size", "signs": "agree"}, "energy_over_that_at_4.8_Å_eV": {"rev-vdW-DF2": 0.0, "RPBE": -0.02, "BEEF-vdW": 0.0, "r²SCAN+rVV10": -0.01, "range": "0.02 eV, of values near zero", "signs": "too near zero to tell"}, "in_rev-vdW-DF2": {"move_off_the_site_Å": 0.32, "height_over_the_clean_face's_outermost_atoms_Å": -2.95, "nearest_neighbours_Å": {"Si": [2.54, 2.83, 2.83, 2.83, 2.84]}, "bader_charge_e": -0.28, "largest_move_of_a_film_atom_Å": 0.1, "it_and_its_neighbours_Å": "Ag 0.00 0.00 -2.95; Si 0.00 0.00 -5.49; Si 1.98 1.81 -2.05; Si -1.98 1.81 -2.05; Si 1.98 -1.82 -2.05; Si -1.98 -1.82 -2.05"}}, {"site_under_the_outermost_atoms_Å": 4.8, "the_guest_lies": "in the site", "formation_energy_eV": {"rev-vdW-DF2": 2.52, "RPBE": 2.4, "BEEF-vdW": 2.53, "r²SCAN+rVV10": 2.76, "range": "0.36 eV, 14% of their mean size", "signs": "agree"}, "in_rev-vdW-DF2": {"move_off_the_site_Å": 0.25, "height_over_the_clean_face's_outermost_atoms_Å": -4.58, "nearest_neighbours_Å": {"Si": [2.58, 2.81, 2.81, 2.82, 2.82]}, "bader_charge_e": -0.27, "largest_move_of_a_film_atom_Å": 0.08, "it_and_its_neighbours_Å": "Ag 0.00 0.00 -4.58; Si 0.00 0.00 -1.99; Si -1.97 1.82 -5.42; Si 1.98 1.81 -5.42; Si -1.97 -1.82 -5.42; Si 1.98 -1.82 -5.42"}}], "run_times": ["rev-vdW-DF2 single points on a crystal at several volumes in VASP, 3 runs (1 to 4 atoms): 347 to 665 s each on 16 vCPUs (AMD EPYC).", "RPBE single points on a crystal at several volumes in VASP, 3 runs (1 to 4 atoms): 27 to 237 s each on 16 vCPUs (AMD EPYC).", "BEEF-vdW single points on a crystal at several volumes in VASP, 3 runs (1 to 4 atoms): 414 to 801 s each on 16 vCPUs (AMD EPYC, Intel Xeon).", "r²SCAN+rVV10 single points on a crystal at several volumes in VASP, 3 runs (1 to 4 atoms): 118 to 716 s each on 16 vCPUs (AMD EPYC, Intel Xeon).", "a search with the learned potential PET-MAD, 4 runs (48 atoms): 39 to 86 s each on 16 vCPUs (AMD EPYC).", "rev-vdW-DF2 relaxation of a slab in VASP, with the learned potential PET-MAD choosing the steps, 5 runs (48 atoms): 369 to 739 s each on 16 vCPUs (AMD EPYC, Intel Xeon).", "rev-vdW-DF2 single point on a slab in VASP, with Bader's charges by critic2, 4 runs (48 atoms): 404 to 602 s each on 16 vCPUs (Intel Xeon).", "RPBE, BEEF-vdW and r²SCAN+rVV10 single points on a slab in VASP, 4 runs (48 atoms): 789 to 1,510 s each on 16 vCPUs (AMD EPYC, Intel Xeon).", "rev-vdW-DF2 test for spin in VASP, 4 runs (48 atoms): 1,075 to 6,211 s each on 16 vCPUs (AMD EPYC, Intel Xeon)."]}